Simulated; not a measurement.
{"formula": "NiRhSn4", "space_group": "P4/mmm", "property": "Mössbauer parameters", "of": {"nucleus": "119Sn"}, "method": {"name": "r²SCAN", "program": "dft", "known_error": "In our tests its isomer shifts missed 27 measured ones by 0.12 mm/s on average, and its splittings were typically a quarter off, and too large for tin(II)."}, "notes": ["The parameters are for atoms at rest. Velocities are for the γ ray of 23.87 keV. The splitting has the sign of eQVzz, for the excited level's tabulated quadrupole moment Q of −132 mb (Stone, IAEA, INDC(NDS)-0833, 2021).", "The isomer shift is against CaSnO₃ or SnO₂, from the density at the nucleus by a straight line that is fitted to the measured shifts of 27 sites. How well it ranks similar crystals hasn't been tested.", "Spin–orbit coupling is left out, which can move the gradients at and beside Sn. In our tests it moved some heavy elements' by next to nothing, and Bi's in Bi₂Se₃ by over half.", "Where the asymmetry is near 1, the signs and Vzz's axis say little."], "structure": {"cell": {"a": 4.445, "c": 6.259}, "sites": [["Ni", "1a", 0, 0, 0], ["Rh", "1d", 0.5, 0.5, 0.5], ["Sn", "4i", 0, 0.5, 0.2446]], "relaxed_in": "r²SCAN", "starting_structure": "a calculated one from the Alexandria database"}, "values": {"sites": {"Sn": {"isomer_shift_mm_per_s": 1.86, "quadrupole_splitting_mm_per_s": 0.25, "Vzz_1e21_V_per_m2": 2.61, "asymmetry": 1.0}}}, "ground_state": {"method": "r²SCAN", "program": "dft", "energy_above_hull_meV_per_atom": 0, "magnetic_order": "none"}, "notes_on_the_results": {"notes": ["At Sn the asymmetry is so near 1 that the quadrupole splitting and Vzz have no sign.", "By Löwdin's projections, Sn's valence shell holds 1.40 s and 2.61 p electrons, of which the p orbital along the axis of Vzz holds 0.87 electrons, and the two across it 0.87 each on average. These counts move charge from anions to cations, so they compare only between sites with like neighbours, and to about 0.03 electron. In our tests an imbalance of under 0.2 electron followed the gradient poorly. In a few test crystals an s electron was worth about +3.6 mm/s of shift, and a p electron −0.4."]}, "run_times": {"this_property": ["r²SCAN single point with electric field gradients (6 atoms, 3,042 k-points): 11 s on 16 vCPUs (AMD EPYC).", "r²SCAN single point with electric field gradients (6 atoms, 1,372 k-points): 22 s on 4 vCPUs (AMD EPYC).", "r²SCAN single point (6 atoms, 720 k-points): 17 s on 4 vCPUs (AMD EPYC).", "Together these used 5.5 vCPU-minutes."]}}